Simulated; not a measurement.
{"title": "Selective deposition: Mo(CO)₆ [hexacarbonylmolybdenum] on a layer of the inhibitor SiMe₂(nOct)(NMe₂) [(dimethylamino)dimethyl(octyl)silane] on bare TiN(100)", "layer": {"each_molecule_binds_by": "SiMe₂(nOct)(NMe₂) → SiC₁₂H₂₈N* + ½ H₂", "molecules_in_the_full_cell": 2, "molecules_per_nm2": 1.1, "note": "The layer is taken as given here, whether or not it would form and last at a process's temperature."}, "notation": "A star marks what is bound to the surface, and an inhibitor's group is written as its formula in square brackets.", "series": [{"series": "Selective deposition: Mo(CO)₆ [hexacarbonylmolybdenum] on a layer of SiMe₂(nOct)(NMe₂) [(dimethylamino)dimethyl(octyl)silane] on each surface", "what_changes": "the surface"}, {"series": "Selective deposition: each precursor on a layer of SiMe₂(nOct)(NMe₂) [(dimethylamino)dimethyl(octyl)silane] on bare TiN(100)", "what_changes": "the precursor"}, {"series": "Selective deposition: Mo(CO)₆ [hexacarbonylmolybdenum] on a layer of each inhibitor on bare TiN(100)", "what_changes": "the inhibitor"}], "method": {"slab": "The slab was cut from the bulk crystal, with 4 atomic layers. The lowest 2 are held at the bulk's places. Its pattern was then repeated in a wider cell. Learned potentials proposed the layer's packing. For this record DFT relaxed all but the 80 held atoms of the slab's 244 (Ti₈₀Si₂C₂₄H₅₆N₈₂), in a periodic cell of 13.36 by 13.36 Å at 90° (1.78 nm²) that is 30 Å high. Those atoms and that height are the full layer's.", "dft": "Plane-wave PAW DFT, with a cutoff of 540 eV (around which the plane waves fade out), a 2×2 mesh of k-points shifted from Γ by 0.5 and 0.5 of a step, Gaussian smearing of 0.2 eV and a dipole correction. Each gas is one molecule in a box, at the same cutoff. Structures were converged on r²SCAN+rVV10's own forces, to 0.05 eV/Å, or at worst 0.1, unless a doubt says otherwise, by our optimiser, in which a learned potential only chooses the next point. Each energy is then a single point with a search for lower electronic states, magnetic ones included. The values in optB88-vdW and rev-vdW-DF2 are such single points on r²SCAN+rVV10's structures, and not those methods' own minima or saddles.", "search": "The structures were proposed by the potential PET-MAD (PET-MAD-S 1.6, learned from r²SCAN without spin), with D3(BJ) added. For binding, the whole precursor was dropped on the layer from up to 40 starts, and the lowest were briefly annealed with the layer. A reaction's own start counts as bound too, unless the potential's way in to it has a hump that would hinder it. A lower start behind such a hump is noted, or listed as a reaction if it binds by over 1.8 eV. Each search's energies count from the lowest, in DFT, of a few forms of the layer alone, among them any lower one that it had itself made. These reactions were searched, unless a note says otherwise: the sort that is fastest on the clean face and up to two others, at the roomiest places that the layer leaves, and the likeliest of a few sorts of attack on the inhibitor. For each, the precursor was lowered into the layer from up to 40 starts, held with its bonds half made, and annealed. The lowest structures were climbed to saddles, or scanned along those bonds. Where the top was low, the precursor was also drawn back out by stages, to look for a higher point on its way in. DFT then converged the best path's top and its products, but didn't follow the path between them. A saddle has a negative curvature in DFT along the reacting bonds, and may have soft unstable motions besides. Where none was reached, the top is a structure that springs held, without the springs' energy, which can lie above or below the true saddle. Where the way in has a top too, the values are for the one whose free energy at 500 K is estimated to be higher, and each rate takes whichever is higher by its own method and temperature. A second learned potential also annealed some of the best structures, and its structure is used where DFT found that clearly lower. A lower pose or path, or another reaction altogether, may exist.", "states": "All of these are r²SCAN+rVV10's, unless a key names another method. An atom's number is its place in the cell, and a bonded neighbour is any atom within about 1.3 times the sum of the covalent radii, which at a saddle can be a mere contact. Energies count from the surface before the step, with any arriving gas far away. The dipole is the whole cell's, and is positive where its positive end is on top. The room above a site is the mean distance to the inhibitors' nearest heavy atom from points 1.5, 3 and 4.5 Å above it, each counted up to 6 Å. Positions are those of the precursor and the atoms that hold it, with the vacuum along +z.", "rates": "Rates are by transition-state theory, from each named method's energies on r²SCAN+rVV10's structures, with a value for each temperature. The spread is the range of the methods' logarithms. rev-vdW-DF2 and optB88-vdW are close kin, so their agreement shows little. Gases are ideal, with their translation, rigid rotation, symmetry number and spin. Estimated vibrations come from a rule of ours, which turns a gas's rigid motions into soft vibrations and is fitted to calculated ones, so their prefactors are only typical ones. On 919 calculated states, most of them outside that fit, it misses the free energy's thermal part by 12% on average (about 13-fold in a rate at 280 °C), and by far more with bulky ligands, so it's shifted to match a like calculated state where there is one. For a bulky precursor that is bonded or reacting on an insulator's layer, that shift instead comes from fits of ours to how tightly its structure is held, made on about 4,000 calculated states. With each face left out in turn, they miss those states' thermal part by 5% on average (about threefold in a rate at 250 °C). They're less sure in the most crowded states, and at a top that is no saddle. On a conductor's layer the same fits are used, and are less sure, since they were made on insulators. They're corrected there by half of their mean miss on the clean face, for that precursor or else for others. Every site is taken to cover 0.2 nm², to match the calculated one, to ignore its neighbours and to trap each molecule that strikes it while it's empty. Desorption follows from that by detailed balance. “At once” marks a constant over kT/h, about 10¹³ s⁻¹, where this theory fails and no spread is given. A reaction's rate is how fast an unreacted site is converted for good, if that were its only reaction. A product can fall back until its by-product leaves, or until a further step uses it up, which is assumed to take a second. Only the time that a site spends unreacted is counted, so a rate can exceed that step's. The rate includes the wait for a molecule, so it can't exceed the collisions, and methods that all reach that limit may still differ on the barrier. Tunnelling, other conformers and a weakly bound molecule's free gliding are left out, so the spread isn't the whole error. These are single steps on an ideal face, and not rates of growth."}, "known_errors": ["This method's transition states missed our check against measurements: r²SCAN+rVV10 put 18 of 19, mostly of small molecules on silicon and metals, lower against the gas than experiments do, and was off by 0.38 eV on average (76% of their mean size, or 3.7 decades in a rate at 250 °C), and rev-vdW-DF2 by 0.30 eV (59%). A second check judged r²SCAN+rVV10's mean errors by pass marks that we fixed beforehand. Its measurements are mostly of small molecules, and its desorptions mostly of weakly bound ones, near 200 K. The 55 free-energy barriers to desorption from metals were 22% off, mostly too high, which passes, but is no better than guessing one value for all (rev-vdW-DF2 was 30% off, mostly too low, and misses). Without Au and Ag r²SCAN+rVV10's error is 32%, which would miss. The 31 on bare oxides and graphite were 18% off, which passes (rev-vdW-DF2 was 29% off, and misses). The 20 prefactors of desorption were 1.5 decades off, mostly too high, which only just passes, but is no better than guessing one value for all. The 16 free-energy barriers to a first reaction on metals were 26% off, mostly too low, which misses (rev-vdW-DF2 was 26% off, mostly too low, and misses). The 14 free-energy barriers to a layer's decomposition on metals were 51% off, mostly too high, which misses, and is no better than guessing one value for all (rev-vdW-DF2 was 50% off, and misses). The worst was four times too high, in a perfect layer that left its fragments no free site, and 3 more layers gave no value. The 10 chances that a precursor reacts at a collision were 4.2 decades off, too high in 8, which misses, and is no better than guessing one value for all (rev-vdW-DF2 was 4.0 decades off, too high in 8, and misses). About half of those references are our estimates from the dose that saturates a face, whereas the calculation is for its best site. The 12 chances that H₂ or CH₄ reacts at a collision with a metal were 1.6 decades off, too high in 12, which passes (rev-vdW-DF2 was 1.0 decades off, too high in 10, and passes). The 43 full layers' densities were 27% off, which misses. On metals the outcome was right for 42 of 43 molecules that react on heating, and 18 of 27 that leave whole, which misses. Another 5 of its slowest cases hadn't ended. No rate was checked for a precursor of Mo, Ru or Hf, on a native oxide, or for any precursor on a layer.", "The layer is one packing in a small periodic cell, on an ideal slab, and a missing molecule repeats in every cell. A real layer has a range of gaps, and boundaries and dirt, and can spread aside to make room. A co-reactant can also change it, as by hydrolysing a silane's remaining ligands. So these numbers don't say whether a real film grows. No barrier in a layer has been checked against a measurement.", "Forty cases on layers were searched again, from another seed and with twice the effort. In r²SCAN+rVV10, 76 bound states moved by 0.06 eV on average (5% of the binding), and three were lower by 0.2 to 0.9 eV. 126 reactions' tops moved by 0.15 eV (13% of their mean distance from the gas's level): 12 were lower by 0.2 to 1.3 eV, and 14 higher by 0.2 to 1.0. So the fastest rate at 250 °C moved over a hundredfold on 17 of 75 faces. Both searches share their potentials and their rules for sites, and can miss the same path.", "Outside the rates, energies are electronic ones, extrapolated to no smearing, with no zero-point, thermal or entropy terms and no spin–orbit coupling. They hold for this slab and coverage, and the slab's size wasn't varied for this case.", "These are calculated steps on ideal slabs, and no forecast of whether or where a film grows, even where the methods agree. A rule that we built on such steps called 22 of 50 published cases of selective deposition rightly (44%), where always saying “no selectivity” gets 25."], "on_the_full_layer": {"the_layer_alone": {"room_above_the_roomiest_site_Å": 2.9, "work_function_eV": 2.46, "dipole_e_Å": 0.06}, "binding": {"value": {"quantity": "adsorption energy of the whole precursor, which is negative where it binds", "eV": {"r²SCAN+rVV10": -1.2, "optB88-vdW": -1.01, "rev-vdW-DF2": -0.72}, "agreement": "The slab's 3 methods with dispersion agree on the sign, and span 0.48 eV, or 40% of r²SCAN+rVV10's value."}, "held_by": "bonding of its C to the face's Ti and bonding of its O to the face's Ti", "shortest_distances_Å": {"its O to the face's Ti": 2.15, "its C to the face's Ti": 2.16}, "height_of_its_Mo_above_the_undisturbed_layer's_highest_heavy_atom_Å": -1.4, "bader_charge_of_the_bound_molecule_e": -1.36}, "reactions": [{"sort": "scission of its Mo–CO bond", "equation": "Mo(CO)₆ → Mo(CO)₅* + CO*"}], "not_searched": ["No attack on the inhibitor was searched, since none of the usual sorts suits it and this precursor.", "The clean face's reaction Mo(CO)₆ → MoC₆O₆*, with new covalent bonds wasn't searched here."], "rates": {"celsius": [150, 250, 350], "gas_pressure_Pa": 10, "log10_collisions_with_a_site_per_second": [4.2, 4.2, 4.1], "the_whole_molecule": {"vibrations": "estimated", "entropy_of_adsorption_J_per_mol_K_at_250_C_and_1_bar": -202, "desorption": {"log10_prefactor_per_second_at_250_C": 18.5, "arrhenius_activation_energy_eV_at_250_C": {"r²SCAN+rVV10": 1.11, "rev-vdW-DF2": 0.63, "optB88-vdW": 0.92}, "log10_rate_constant_per_second": {"r²SCAN+rVV10": [5.2, 7.8, 9.5], "rev-vdW-DF2": [10.9, 12.4, "at once"], "optB88-vdW": [7.5, 9.6, 11.0], "spread": [5.7, 4.6, null]}}, "log10_share_of_sites_taken_if_it_did_not_react": {"r²SCAN+rVV10": [-1.1, -3.6, -5.4], "rev-vdW-DF2": [-6.7, -8.2, -9.2], "optB88-vdW": [-3.3, -5.4, -6.9], "spread": [5.6, 4.6, 3.8]}}, "reactions": [{"equation": "Mo(CO)₆ → Mo(CO)₅* + CO*"}]}}, "on_the_layer_with_one_molecule_missing": {"doubts": ["Some of these results are doubtful; see the notes after them."], "the_layer_alone": {"room_above_the_roomiest_site_Å": 5.1, "work_function_eV": 2.56, "dipole_e_Å": -0.02}, "binding": {"doubts": ["Some of these results are doubtful; see the notes after them."], "value": {"quantity": "adsorption energy of the whole precursor, which is negative where it binds", "eV": {"r²SCAN+rVV10": -1.83, "optB88-vdW": -1.6, "rev-vdW-DF2": -1.26}, "agreement": "The slab's 3 methods with dispersion agree on the sign, and span 0.57 eV, or 31% of r²SCAN+rVV10's value."}, "held_by": "bonding of its C to the face's Ti and bonding of its O to the face's Ti", "shortest_distances_Å": {"its O to the face's Ti": 2.12, "its C to the face's Ti": 2.11}, "height_of_its_Mo_above_the_undisturbed_layer's_highest_heavy_atom_Å": -1.5, "bader_charge_of_the_bound_molecule_e": -1.43, "notes": ["optB88-vdW's values are less sure, since the program warned of the bound precursor and the layer alone (density in vacuum).", "rev-vdW-DF2's values are less sure, since the program warned of the bound precursor and the layer alone (density in vacuum)."], "notes_on_the_results": {"doubts": ["The program warned of the electronic state or energy of the bound precursor (density in vacuum)."]}}, "reactions": [{"sort": "scission of its Mo–CO bond", "equation": "Mo(CO)₆ → Mo(CO)₅* + CO*", "outcome": "Its products didn't keep their bonds as DFT relaxed them."}], "not_searched": ["No attack on the inhibitor was searched, since none of the usual sorts suits it and this precursor.", "The clean face's reaction Mo(CO)₆ → MoC₆O₆*, with new covalent bonds wasn't searched here."], "rates": {"celsius": [150, 250, 350], "gas_pressure_Pa": 10, "log10_collisions_with_a_site_per_second": [4.2, 4.2, 4.1], "the_whole_molecule": {"vibrations": "estimated", "entropy_of_adsorption_J_per_mol_K_at_250_C_and_1_bar": -206, "desorption": {"log10_prefactor_per_second_at_250_C": 18.7, "arrhenius_activation_energy_eV_at_250_C": {"r²SCAN+rVV10": 1.74, "rev-vdW-DF2": 1.18, "optB88-vdW": 1.51}, "log10_rate_constant_per_second": {"r²SCAN+rVV10": [-2.0, 2.0, 4.6], "rev-vdW-DF2": [4.7, 7.4, 9.2], "optB88-vdW": [0.7, 4.1, 6.5], "spread": [6.7, 5.4, 4.6]}}, "log10_share_of_sites_taken_if_it_did_not_react": {"r²SCAN+rVV10": [0.0, 0.0, -0.6], "rev-vdW-DF2": [-0.6, -3.2, -5.1], "optB88-vdW": [0.0, -0.3, -2.3], "spread": [0.6, 3.2, 4.5]}}}, "notes_on_the_results": {"doubts": ["The program warned of the electronic state or energy of the layer alone (density in vacuum).", "No reaction with lasting products was found, which doesn't show that there is none."]}}, "run_times": ["annealing of the layer with the learned potential PET-MAD and D3(BJ), 2 runs (202 to 244 atoms): 452 to 1,343 s each on 16 vCPUs (AMD EPYC, Intel Xeon).", "search for the precursor's poses on the layer with the learned potential PET-MAD and D3(BJ), 2 runs (215 to 257 atoms): 633 to 3,228 s each on 16 vCPUs (AMD EPYC, Intel Xeon).", "search for the precursor's reaction in the layer with the learned potential PET-MAD and D3(BJ), 2 runs (215 to 257 atoms): 2,839 to 8,912 s each on 16 vCPUs (AMD EPYC, Intel Xeon).", "r²SCAN+rVV10 relaxation of a molecule in the DFT code, with the learned potential PET-MAD choosing the steps (13 atoms): 85 s on 8 vCPUs (AMD EPYC).", "r²SCAN+rVV10 single point of a molecule in the DFT code, with a search for lower electronic states (13 atoms): 46 s on 8 vCPUs (AMD EPYC).", "r²SCAN+rVV10 relaxation, with the learned potential PET-MAD choosing the steps, 4 runs (257 atoms): 283 to 1,121 s each on 32 vCPUs (AMD EPYC, Intel Xeon).", "anneals by molecular dynamics, and relaxations with a learned potential, and not DFT, 4 runs (215 to 257 atoms): 103 to 183 s each on one shared H100.", "r²SCAN+rVV10 single point, with a search for lower electronic states, 4 runs (244 to 257 atoms): 766 to 1,927 s each on 32 vCPUs (AMD EPYC, Intel Xeon).", "r²SCAN+rVV10 relaxation, with the learned potential PET-MAD choosing the steps, 7 runs (202 to 244 atoms): 116 to 1,193 s each on 16 vCPUs (AMD EPYC, Intel Xeon).", "a run of the DFT code that needed more memory (244 atoms): 1,342 s on 16 vCPUs (AMD EPYC).", "r²SCAN+rVV10 held relaxation, with the learned potential PET-MAD choosing the steps, 2 runs (257 atoms): 272 to 390 s each on 32 vCPUs (AMD EPYC, Intel Xeon).", "rev-vdW-DF2 single point, with a search for lower electronic states, 3 runs (202 to 244 atoms): 952 to 1,333 s each on 16 vCPUs (Intel Xeon).", "optB88-vdW single point, with a search for lower electronic states, 3 runs (202 to 244 atoms): 424 to 2,962 s each on 16 vCPUs (AMD EPYC, Intel Xeon).", "rev-vdW-DF2 single point of a molecule in the DFT code, with a search for lower electronic states (13 atoms): 25 s on 8 vCPUs (AMD EPYC).", "optB88-vdW single point of a molecule in the DFT code, with a search for lower electronic states (13 atoms): 25 s on 8 vCPUs (AMD EPYC).", "rev-vdW-DF2 single point, with a search for lower electronic states, 3 runs (257 atoms): 262 to 933 s each on 32 vCPUs (AMD EPYC, Intel Xeon).", "optB88-vdW single point, with a search for lower electronic states, 3 runs (257 atoms): 515 to 751 s each on 32 vCPUs (AMD EPYC, Intel Xeon).", "r²SCAN+rVV10 single point, with a search for lower electronic states, 2 runs (202 to 215 atoms): 1,010 to 3,409 s each on 16 vCPUs (AMD EPYC, Intel Xeon)."]}